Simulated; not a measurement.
{"formula": "Ni2CoTi3(PO4)6", "space_group": "P1", "property": "electric field gradients and quadrupole couplings", "method": {"name": "r²SCAN+U (U = 2.4 eV on Ni, 2.3 eV on Co and 1.4 eV on Ti)", "program": "our DFT code", "known_error": "In our tests on 74 crystals, none a known magnet or with a U, 83 quadrupole couplings lay typically 10% from the measured ones, but small ones can be far off, and in four salts with nearly degenerate d orbitals Fe's Mössbauer splittings were mostly 1.6 to 3 times too large."}, "notes": ["The gradients are for atoms at rest. Vzz is the tensor's principal value of largest size. A coupling is the size of eQVzz/h, for the isotope's tabulated quadrupole moment Q (Stone, IAEA, INDC(NDS)-0833, 2021). A site's number counts its element's sites in the structure's order.", "The gradients are those of the magnetic state, whose order, uneven filling of the orbitals or slight distortion can give a site a gradient or an asymmetry that the structure's symmetry forbids. Where it makes a site's atoms differ, the largest is given. An NQR line leaves out the hyperfine field of that order, which would split it.", "The remaining notes are on the crystal's structure and ground state.", "In our tests on oxides, the gap in r²SCAN with a U missed measured ones by 0.5 eV on average, and was about as often too wide as too narrow.", "r²SCAN+U can choose the wrong magnetic order, or give one to a crystal that really has none.", "With a U, an order of the d orbitals can distort a crystal far more than it really does."], "caution": "Some of these results are doubtful; see the notes after them.", "structure": {"cell": {"a": 8.396, "b": 8.404, "c": 8.407, "alpha": 61.21, "beta": 61.19, "gamma": 61.26}, "sites": [["Ni", "1a", 0, 0, 0], ["Ni", "1a", 0.5001, 0.4987, 0.4994], ["Co", "1a", 0.1414, 0.1375, 0.1374], ["Ti", "1a", 0.3531, 0.3523, 0.3525], ["Ti", "1a", 0.6435, 0.6422, 0.6434], ["Ti", "1a", 0.856, 0.8556, 0.855], ["P", "1a", 0.0459, 0.7449, 0.4539], ["P", "1a", 0.2445, 0.543, 0.9508], ["P", "1a", 0.4544, 0.0442, 0.7449], ["P", "1a", 0.5432, 0.9492, 0.2452], ["P", "1a", 0.7465, 0.4535, 0.0446], ["P", "1a", 0.9503, 0.2447, 0.5424], ["O", "1a", 0, 0.8132, 0.6162], ["O", "1a", 0.045, 0.8991, 0.261], ["O", "1a", 0.0863, 0.7431, 0.9424], ["O", "1a", 0.1155, 0.3126, 0.494], ["O", "1a", 0.1806, 0.3915, 0.9809], ["O", "1a", 0.2445, 0.5858, 0.4412], ["O", "1a", 0.2614, 0.0429, 0.8992], ["O", "1a", 0.3126, 0.4944, 0.1157], ["O", "1a", 0.3918, 0.977, 0.1822], ["O", "1a", 0.4066, 0.5701, 0.7524], ["O", "1a", 0.4417, 0.243, 0.586], ["O", "1a", 0.4934, 0.1151, 0.3124], ["O", "1a", 0.5188, 0.8895, 0.6592], ["O", "1a", 0.5713, 0.7511, 0.4069], ["O", "1a", 0.5877, 0.4399, 0.2435], ["O", "1a", 0.6168, 0.9987, 0.8129], ["O", "1a", 0.6601, 0.5177, 0.8902], ["O", "1a", 0.7429, 0.9424, 0.086], ["O", "1a", 0.7516, 0.4062, 0.5712], ["O", "1a", 0.8136, 0.6168, 0.9985], ["O", "1a", 0.8907, 0.6592, 0.5186], ["O", "1a", 0.9016, 0.2614, 0.0422], ["O", "1a", 0.9425, 0.086, 0.7424], ["O", "1a", 0.9798, 0.1825, 0.3903]], "relaxed_in": "r²SCAN+U (U = 2.4 eV on Ni, 2.3 eV on Co and 1.4 eV on Ti)", "starting_structure": "a calculated one from the Materials Project"}, "values": {"sites": {"Ni1": {"Vzz_1e21_V_per_m2": 0.21, "asymmetry": 0.44, "isotope": "61Ni", "quadrupole_coupling_size_MHz": 0.826, "highest_NQR_line_MHz": 0.426}, "Ni2": {"Vzz_1e21_V_per_m2": 0.23, "asymmetry": 0.94, "isotope": "61Ni", "quadrupole_coupling_size_MHz": 0.916, "highest_NQR_line_MHz": 0.521}, "Co": {"Vzz_1e21_V_per_m2": 10.1, "asymmetry": 0.24, "Vzz_axis": "at 51° to its shortest bond (to O)", "isotope": "59Co", "quadrupole_coupling_size_MHz": 102, "highest_NQR_line_MHz": 21.8}, "Ti1": {"Vzz_1e21_V_per_m2": 0.27, "asymmetry": 0.22, "isotope": "49Ti", "quadrupole_coupling_size_MHz": 1.61, "highest_NQR_line_MHz": 0.343}, "Ti2": {"Vzz_1e21_V_per_m2": 0.49, "asymmetry": 0.11, "isotope": "49Ti", "quadrupole_coupling_size_MHz": 2.95, "highest_NQR_line_MHz": 0.632}, "Ti3": {"Vzz_1e21_V_per_m2": 0.57, "asymmetry": 0.36, "isotope": "49Ti", "quadrupole_coupling_size_MHz": 3.41, "highest_NQR_line_MHz": 0.721}, "P1": {"Vzz_1e21_V_per_m2": -2.51, "asymmetry": 0.78}, "P2": {"Vzz_1e21_V_per_m2": -3.58, "asymmetry": 0.25}, "P3": {"Vzz_1e21_V_per_m2": -2.45, "asymmetry": 0.81}, "P4": {"Vzz_1e21_V_per_m2": -3.55, "asymmetry": 0.26}, "P5": {"Vzz_1e21_V_per_m2": -2.55, "asymmetry": 0.79}, "P6": {"Vzz_1e21_V_per_m2": -3.65, "asymmetry": 0.25}, "O1": {"Vzz_1e21_V_per_m2": 10.0, "asymmetry": 0.09, "isotope": "17O", "quadrupole_coupling_size_MHz": 6.19, "highest_NQR_line_MHz": 1.85}, "O2": {"Vzz_1e21_V_per_m2": 10.2, "asymmetry": 0.45, "isotope": "17O", "quadrupole_coupling_size_MHz": 6.34, "highest_NQR_line_MHz": 1.83}, "O3": {"Vzz_1e21_V_per_m2": 9.58, "asymmetry": 0.71, "isotope": "17O", "quadrupole_coupling_size_MHz": 5.93, "highest_NQR_line_MHz": 1.65}, "O4": {"Vzz_1e21_V_per_m2": 9.84, "asymmetry": 0.04, "isotope": "17O", "quadrupole_coupling_size_MHz": 6.09, "highest_NQR_line_MHz": 1.83}, "O5": {"Vzz_1e21_V_per_m2": 9.14, "asymmetry": 0.15, "isotope": "17O", "quadrupole_coupling_size_MHz": 5.66, "highest_NQR_line_MHz": 1.69}, "O6": {"Vzz_1e21_V_per_m2": 9.65, "asymmetry": 0.8, "isotope": "17O", "quadrupole_coupling_size_MHz": 5.97, "highest_NQR_line_MHz": 1.63}, "O7": {"Vzz_1e21_V_per_m2": 10.4, "asymmetry": 0.48, "isotope": "17O", "quadrupole_coupling_size_MHz": 6.41, "highest_NQR_line_MHz": 1.85}, "O8": {"Vzz_1e21_V_per_m2": 9.84, "asymmetry": 0.05, "isotope": "17O", "quadrupole_coupling_size_MHz": 6.09, "highest_NQR_line_MHz": 1.83}, "O9": {"Vzz_1e21_V_per_m2": 9.09, "asymmetry": 0.14, "isotope": "17O", "quadrupole_coupling_size_MHz": 5.63, "highest_NQR_line_MHz": 1.68}, "O10": {"Vzz_1e21_V_per_m2": 9.73, "asymmetry": 0.66, "isotope": "17O", "quadrupole_coupling_size_MHz": 6.02, "highest_NQR_line_MHz": 1.69}, "O11": {"Vzz_1e21_V_per_m2": 9.62, "asymmetry": 0.8, "isotope": "17O", "quadrupole_coupling_size_MHz": 5.96, "highest_NQR_line_MHz": 1.63}, "O12": {"Vzz_1e21_V_per_m2": 9.86, "asymmetry": 0.04, "isotope": "17O", "quadrupole_coupling_size_MHz": 6.11, "highest_NQR_line_MHz": 1.83}, "O13": {"Vzz_1e21_V_per_m2": 9.55, "asymmetry": 0.05, "isotope": "17O", "quadrupole_coupling_size_MHz": 5.91, "highest_NQR_line_MHz": 1.77}, "O14": {"Vzz_1e21_V_per_m2": 9.73, "asymmetry": 0.66, "isotope": "17O", "quadrupole_coupling_size_MHz": 6.02, "highest_NQR_line_MHz": 1.69}, "O15": {"Vzz_1e21_V_per_m2": 9.63, "asymmetry": 0.79, "isotope": "17O", "quadrupole_coupling_size_MHz": 5.96, "highest_NQR_line_MHz": 1.63}, "O16": {"Vzz_1e21_V_per_m2": 10.0, "asymmetry": 0.09, "isotope": "17O", "quadrupole_coupling_size_MHz": 6.19, "highest_NQR_line_MHz": 1.86}, "O17": {"Vzz_1e21_V_per_m2": 9.53, "asymmetry": 0.05, "isotope": "17O", "quadrupole_coupling_size_MHz": 5.9, "highest_NQR_line_MHz": 1.77}, "O18": {"Vzz_1e21_V_per_m2": 9.58, "asymmetry": 0.71, "isotope": "17O", "quadrupole_coupling_size_MHz": 5.93, "highest_NQR_line_MHz": 1.65}, "O19": {"Vzz_1e21_V_per_m2": 9.71, "asymmetry": 0.67, "isotope": "17O", "quadrupole_coupling_size_MHz": 6.01, "highest_NQR_line_MHz": 1.68}, "O20": {"Vzz_1e21_V_per_m2": 10.0, "asymmetry": 0.1, "isotope": "17O", "quadrupole_coupling_size_MHz": 6.19, "highest_NQR_line_MHz": 1.85}, "O21": {"Vzz_1e21_V_per_m2": 9.55, "asymmetry": 0.05, "isotope": "17O", "quadrupole_coupling_size_MHz": 5.91, "highest_NQR_line_MHz": 1.77}, "O22": {"Vzz_1e21_V_per_m2": 10.3, "asymmetry": 0.46, "isotope": "17O", "quadrupole_coupling_size_MHz": 6.36, "highest_NQR_line_MHz": 1.84}, "O23": {"Vzz_1e21_V_per_m2": 9.58, "asymmetry": 0.71, "isotope": "17O", "quadrupole_coupling_size_MHz": 5.93, "highest_NQR_line_MHz": 1.65}, "O24": {"Vzz_1e21_V_per_m2": 9.13, "asymmetry": 0.21, "isotope": "17O", "quadrupole_coupling_size_MHz": 5.65, "highest_NQR_line_MHz": 1.68}}}, "ground_state": {"method": "r²SCAN+U", "program": "our DFT code", "energy_above_hull_meV_per_atom": 28, "magnetic_order": "ferrimagnetic", "kind_of_order_is_decided_in_this_method": false}, "notes_on_the_results": {"notes": ["By Löwdin's projections, Co's d orbitals hold 7.19 electrons, and dxy + dx²−y² − (dxz + dyz)/2 − dz² is +0.38, with z along the axis of Vzz. These counts move charge from anions to cations, so they compare only between sites with like neighbours, and to about 0.03 electron. A positive imbalance makes Vzz more positive, but uneven p orbitals, which aren't counted, often outweigh it.", "The gradient at Ni1 and Ni2 is less sure than the known error says. In our repeats of gradients over 0.3 × 10²¹ V/m² that passed our other checks, our DFT code's and VASP's sizes differed by over a quarter at 17 of 48 sites of Ni and 12 of 44 of Ir, against 4% of all others.", "Where the asymmetry is near 1, Vzz's sign and axis say little.", "The remaining notes are on the crystal's structure and ground state.", "The crystal's structure is within 0.1 Å of space group R3.", "The crystal's relaxation began in space group R3 with 36 atoms in the primitive cell, and didn't keep that symmetry.", "The magnetic order is undecided, since the lowest states are too close to rank with confidence.", "The electrons with a U may settle in several states, and this is the lowest that a search found in this cell."]}, "run_times": {"this_property": ["Our DFT code, r²SCAN+U single point with electric field gradients (36 atoms, 120 k-points, spin-polarised): 4.5 min on 16 vCPUs (AMD EPYC).", "Our DFT code, r²SCAN+U single point (36 atoms, 120 k-points, spin-polarised): 6.4 min on 16 vCPUs (AMD EPYC).", "Together these used 2.9 vCPU-hours."]}}